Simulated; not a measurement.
{"material": "amorphous Zr₅₁Al₃₇La₁₂ oxide", "family": "amorphous high-κ oxides", "design": {"base": "Zr", "second": "La", "second_percent": 12, "third": "Al", "third_percent": 37, "fourth": null, "fourth_percent": 0, "nitrogen": 0}, "nominal_atomic_percent": {"Al": 13.43, "La": 4.36, "O": 63.7, "Zr": 18.51}, "method": "One cell of this glass, which learned potentials quenched from the melt and DFT then relaxed. One cell's values scatter about the glass's. Springs kept the hot anions from pairing. So fast a quench leaves more disorder than a real glass has, and the composition may really crystallise or unmix. VASP then calculated the cells in r²SCAN+rVV10 at one k-point, without spin. A learned potential proposes how the ions follow a strain or a field, and directions in which it slides are pinned. That can leave one cell's modulus a fifth too high. The moduli are Voigt's averages, an upper bound. Neighbours are counted within 1.32 times the cation's usual distance to its three nearest anions, and their means are over the cations. The mean bond length averages each kind of bond's median. The formation energy is from the elements' crystals and molecules, with no correction. The electrons' responses are plain r²SCAN's. The spectrum is of independent electrons on a finer mesh, with the empty bands raised by HSE06's shift. Tauc's line is fitted where α is 30,000 to 200,000 per cm, and no gap is given where it ends well below the cells' lowest transitions. The index is at 633 nm, from ε∞ in a finite field, with that spectrum's dispersion.", "check_against_measurements": {"summary": "Against measurements on dense films and bulk glasses of oxides and oxynitrides, this method's mean error, and its root-mean-square error in a change, were: density 1% low and 5% (45 cases); Young's modulus 18% low and 21% (29 cases); index 1% high and 3% (34 cases); dielectric constant κ 3% low and 37% (76 cases); Tauc gap 13% low and 23% (31 cases, and 1 with no value). Over amorphous materials of all sorts, they were 1% high and 2% for 50 bond lengths, and 1% high and 13% for 53 coordination numbers. No formation energy or thermal conductivity was compared.", "properties": {"density": {"bar": "met", "least_change_taken_as_resolved": "12%"}, "Young's modulus": {"bar": "missed, with an error in a change of 21% (23% among films), against a bar of 11% and 64% for predicting no change", "least_change_taken_as_resolved": "26%"}, "refractive index": {"bar": "missed, with an error in a change of 4.1% among films, against a bar of 3.5% and 19% for predicting no change", "least_change_taken_as_resolved": "7%"}, "dielectric constant κ": {"bar": "missed, with an error in a change of 37% (45% among films), against a bar of 15% and 90% for predicting no change", "least_change_taken_as_resolved": "57%"}, "Tauc gap": {"bar": "missed, with an error in a change of 23%, against a bar of 9% and 39% for predicting no change", "least_change_taken_as_resolved": "26%"}, "mean bond length": {"bar": "missed, with an error in a change of 2.7% among films, against a bar of 2% and 22% for predicting no change", "least_change_taken_as_resolved": "4%"}, "mean coordination number": {"bar": "missed, with an error in a change of 13% (15% among films), against a bar of 10% and 69% for predicting no change", "least_change_taken_as_resolved": "17%"}}}, "known_limit": "In the comparison with measurements, five of nine films with much La or Zr had a calculated κ of 1.6 to 1.8 times the measured one, though two of LaLuO₃ had a third too little. So a rise in κ that comes from adding either may not be real.", "atoms_in_the_cell": {"Al": 13, "La": 5, "O": 63, "Zr": 18}, "density_g_per_cm3": 4.869, "youngs_modulus_gpa": 117.312, "mean_coordination": 5.778, "mean_bond_length_angstrom": 2.104, "formation_energy_ev_per_atom": -3.533, "static_dielectric_constant": 20.206, "refractive_index": 2.003, "tauc_gap_ev": 5.297, "bulk_modulus_gpa": 115.569, "shear_modulus_gpa": 44.075, "electronic_dielectric_constant": 3.897, "hse06_gap_between_levels_at_gamma_ev": 5.241, "failures": [], "structure_from_the_learned_potential": {"cubic_cell_side_angstrom": 10.823, "positions_angstrom": {"Al": [[6.534, 0.394, 4.873], [5.527, 10.544, 0.449], [4.564, 10.042, 8.222], [7.701, 9.503, 7.891], [2.61, 1.577, 7.712], [3.702, 0.26, 5.316], [0.915, 10.646, 3.672], [0.834, 10.469, 6.222], [8.091, 6.859, 9.036], [9.251, 9.319, 5.312], [8.135, 9.255, 0.226], [3.237, 8.92, 2.074], [6.848, 2.848, 0.393]], "La": [[4.683, 1.887, 2.56], [10.467, 0.599, 9.061], [1.988, 5.033, 7.227], [8.827, 5.993, 5.859], [7.064, 8.208, 3.153]], "O": [[0.197, 9.216, 4.819], [5.155, 6.448, 10.485], [9.661, 2.755, 7.914], [10.535, 5.152, 0.425], [4.529, 10.641, 9.839], [0.883, 4.067, 9.16], [6.257, 3.782, 7.483], [3.408, 4.509, 5.325], [3.289, 7.077, 5.764], [4.188, 10.411, 1.626], [3.33, 7.655, 3.263], [1.303, 5.635, 3.927], [5.902, 7.06, 5.154], [9.413, 2.198, 3.555], [2.846, 5.309, 0.228], [8.98, 5.125, 3.465], [4.296, 5.839, 8.093], [3.838, 8.451, 8.354], [8.894, 0.03, 0.317], [7.715, 2.992, 9.584], [5.943, 4.299, 4.637], [7.705, 9.973, 4.767], [9.924, 0.215, 5.914], [6.104, 1.303, 0.715], [5.026, 10.435, 4.436], [8.86, 7.694, 4.515], [1.643, 6.779, 8.838], [7.861, 8.563, 9.433], [9.003, 8.651, 7.026], [1.13, 1.333, 6.81], [8.069, 0.355, 8.198], [0.853, 3.785, 2.242], [2.202, 10.281, 5.037], [6.002, 9.343, 7.417], [1.028, 1.604, 3.963], [9.571, 6.136, 8.358], [2.787, 8.548, 0.381], [6.178, 3.707, 1.955], [6.218, 1.473, 6.263], [5.338, 3.741, 10.504], [7.778, 5.485, 10.058], [10.515, 8.677, 10.047], [0.455, 6.893, 6.263], [0.639, 0.094, 0.385], [8.346, 2.85, 1.404], [5.57, 6.395, 2.506], [6.861, 6.59, 7.775], [10.511, 2.488, 10.735], [3.631, 4.338, 2.779], [10.22, 10.535, 2.682], [6.706, 1.633, 3.65], [3.462, 3.065, 7.521], [2.097, 1.09, 9.286], [2.729, 2.12, 0.945], [1.822, 9.884, 2.388], [6.545, 9.267, 0.928], [3.656, 1.976, 4.77], [0.522, 7.51, 2.497], [8.422, 3.221, 5.692], [0.856, 9.618, 7.715], [8.914, 8.25, 1.444], [0.679, 3.781, 5.552], [3.746, 0.303, 7.107]], "Zr": [[10.795, 9.063, 1.267], [4.774, 5.087, 1.211], [4.921, 3.188, 6.018], [10.625, 5.588, 2.411], [5.049, 7.404, 6.973], [5.965, 4.977, 9.087], [9.614, 4.138, 9.657], [1.521, 7.531, 4.562], [1.509, 3.749, 0.233], [0.095, 7.859, 8.23], [2.591, 0.276, 0.19], [10.247, 2.207, 5.457], [9.769, 1.422, 1.57], [3.313, 7.121, 9.876], [7.698, 2.276, 7.588], [4.433, 5.978, 4.195], [1.981, 3.521, 4.003], [7.71, 3.389, 3.463]]}}, "structure_relaxed_by_dft": {"cubic_cell_side_angstrom": 10.802, "positions_angstrom": {"Al": [[6.525, 0.384, 4.864], [5.526, 10.515, 0.447], [4.548, 10.021, 8.201], [7.679, 9.48, 7.874], [2.609, 1.589, 7.704], [3.692, 0.261, 5.301], [0.906, 10.622, 3.672], [0.834, 10.445, 6.219], [8.057, 6.836, 9.036], [9.235, 9.29, 5.303], [8.13, 9.232, 0.225], [3.226, 8.903, 2.072], [6.84, 2.838, 0.379]], "La": [[4.688, 1.878, 2.555], [10.443, 0.596, 9.054], [1.976, 5.031, 7.208], [8.774, 5.954, 5.864], [7.074, 8.163, 3.14]], "O": [[0.197, 9.195, 4.82], [5.135, 6.443, 10.457], [9.65, 2.748, 7.877], [10.507, 5.157, 0.419], [4.526, 10.617, 9.818], [0.879, 4.075, 9.136], [6.26, 3.784, 7.449], [3.411, 4.504, 5.314], [3.286, 7.075, 5.744], [4.181, 10.386, 1.615], [3.328, 7.634, 3.251], [1.305, 5.619, 3.915], [5.911, 7.024, 5.146], [9.406, 2.196, 3.543], [2.835, 5.307, 0.226], [8.951, 5.119, 3.462], [4.266, 5.831, 8.072], [3.818, 8.437, 8.336], [8.879, 0.029, 0.321], [7.714, 2.959, 9.566], [5.931, 4.286, 4.607], [7.692, 9.937, 4.753], [9.903, 0.213, 5.899], [6.098, 1.295, 0.707], [5.012, 10.415, 4.414], [8.865, 7.663, 4.512], [1.623, 6.768, 8.826], [7.828, 8.541, 9.415], [8.985, 8.634, 7.016], [1.135, 1.333, 6.797], [8.06, 0.346, 8.191], [0.844, 3.776, 2.233], [2.197, 10.255, 5.031], [5.984, 9.33, 7.386], [1.03, 1.597, 3.947], [9.534, 6.118, 8.348], [2.736, 8.549, 0.382], [6.169, 3.7, 1.938], [6.205, 1.454, 6.258], [5.324, 3.724, 10.467], [7.74, 5.455, 10.044], [10.468, 8.675, 10.023], [0.453, 6.869, 6.258], [0.638, 0.114, 0.403], [8.34, 2.857, 1.389], [5.563, 6.381, 2.489], [6.834, 6.58, 7.771], [10.497, 2.494, 10.714], [3.625, 4.321, 2.767], [10.19, 10.495, 2.685], [6.707, 1.623, 3.646], [3.471, 3.069, 7.512], [2.098, 1.129, 9.284], [2.738, 2.123, 0.968], [1.822, 9.873, 2.391], [6.543, 9.242, 0.942], [3.64, 1.971, 4.756], [0.533, 7.504, 2.506], [8.402, 3.224, 5.67], [0.855, 9.603, 7.717], [8.913, 8.216, 1.434], [0.681, 3.777, 5.542], [3.732, 0.309, 7.092]], "Zr": [[10.791, 9.044, 1.259], [4.763, 5.072, 1.2], [4.917, 3.186, 6.0], [10.596, 5.589, 2.406], [5.027, 7.396, 6.95], [5.923, 4.97, 9.051], [9.586, 4.136, 9.645], [1.519, 7.519, 4.558], [1.507, 3.732, 0.226], [0.08, 7.842, 8.209], [2.596, 0.287, 0.197], [10.233, 2.206, 5.456], [9.764, 1.421, 1.584], [3.286, 7.113, 9.865], [7.688, 2.266, 7.568], [4.434, 5.961, 4.178], [1.983, 3.516, 3.987], [7.7, 3.386, 3.444]]}}, "run_times": ["melt and quench on the learned potential PET-MAD-S 1.6, 6 runs (99 to 102 atoms): 3,077 to 3,475 s each on 4 vCPUs (Intel Xeon).", "r²SCAN+rVV10 relaxation in VASP, 6 runs (99 to 102 atoms): 265 to 710 s each on 16 vCPUs (AMD EPYC, Intel Xeon).", "r²SCAN response to a field in VASP, 4 runs (99 to 102 atoms): 1,355 to 2,646 s each on 16 vCPUs (Intel Xeon).", "r²SCAN+rVV10 force constants in VASP, 4 runs (99 to 102 atoms): 548 to 810 s each on 16 vCPUs (AMD EPYC, Intel Xeon).", "r²SCAN+rVV10 elastic constants in VASP, 6 runs (99 to 102 atoms): 751 to 1,518 s each on 16 vCPUs (AMD EPYC, Intel Xeon).", "HSE06 levels in VASP, 4 runs (99 to 102 atoms): 169 to 345 s each on 16 vCPUs (AMD EPYC, Intel Xeon).", "r²SCAN optical spectrum in VASP, 4 runs (99 to 102 atoms): 605 to 1,098 s each on 16 vCPUs (AMD EPYC, Intel Xeon)."]}